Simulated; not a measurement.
{"formula": "Y2IrIn8", "space_group": "P4/mmm", "property": "surface energy and work function", "of": {"face": "(1 1 3)", "termination": "2 In, with YIn at 0.14 Å beneath it as cut"}, "method": {"name": "r²SCAN on a slab", "program": "dft", "known_error": "In our r²SCAN tests, work functions were 0.2 eV too low on average and up to 0.7 (37 faces of 16 crystals), and five elements' mean surface energies within 21% of measurement; compounds' are untested."}, "notes": ["The surface stress is rough: in our test on one face of a metal, it went from 0.8 to 1.9 N/m with the mesh and the thickness.", "The cut breaks 15.7 In–In (2.97 to 3.28 Å), 11.8 Y–In (3.22 to 3.28 Å) and 3.9 Ir–In (2.75 Å) bonds per nm², for the two new faces together.", "The slab is bare and stoichiometric. A learned potential (PET-OMat) chose its cut and starting positions, from which r²SCAN relaxed it. A reconstruction may have been missed, and no other thickness was tried.", "The values leave out spin–orbit coupling."], "values": {"surface_energy_J_per_m2": 0.83, "work_function_eV": 4.13, "tensile_surface_stress_averaged_over_directions_N_per_m": 1.9, "outer_atoms_move_out_from_slab_middle_A": {"In": 0.18}}, "structure": {"cell": {"a": 4.624, "c": 12.094}, "sites": [["Y", "2g", 0, 0, 0.308], ["Ir", "1a", 0, 0, 0], ["In", "2e", 0, 0.5, 0.5], ["In", "2h", 0.5, 0.5, 0.3074], ["In", "4i", 0, 0.5, 0.1229]], "relaxed_in": "r²SCAN", "starting_structure": "a calculated one, made by putting other elements into a structure from the Materials Project or the Crystallography Open Database and relaxing it with the learned potential PET-OMat", "slab": {"atoms": 55, "thickness_A": 12.7, "surface_cell": {"a": 6.54, "b": 15.91, "gamma": 78.1}}}, "ground_state": {"method": "r²SCAN", "program": "dft", "energy_above_hull_meV_per_atom": 0, "magnetic_order": "none"}, "run_times": {"this_property": ["The learned potential PET-OMat, first guess at the structure, which DFT may not use (11 atoms): 8 s on 4 vCPUs (AMD EPYC).", "The learned potential PET-OMat, screening and relaxations of candidate slabs, 3 runs (at most 112 atoms): from 34 s (1 face) to 6.0 min (13 faces) on 16 vCPUs, summing to 7.2 min.", "r²SCAN relaxation in a fixed cell, 3 runs (cell with vacuum): from 21 s (11 atoms, 64 k-points, 5 steps) to 4.5 min (55 atoms, 18 k-points, 6 steps) on 16 vCPUs (Intel Xeon), summing to 5.7 min.", "r²SCAN single point, 5 runs: from 20 s (11 atoms, 864 k-points) to 3.4 min (55 atoms, 36 k-points, cell with vacuum) on 16 vCPUs (Intel Xeon), summing to 7.4 min.", "r²SCAN single point (11 atoms, 144 k-points, cell with vacuum): 44 s on 4 vCPUs (Intel Xeon).", "Together these used 5.5 vCPU-hours.", "These runs were for 3 cuts of its faces together."]}}